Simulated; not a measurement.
{"formula": "Cs2NiCdH6", "space_group": "Fm-3m", "property": "refractive index and optical absorption", "method": {"name": "r²SCAN by independent particles, moved to HSE06's gap, without excitons, local fields, phonons or spin–orbit coupling", "program": "dft", "known_error": "In our tests on 54 crystals with direct gaps over 1.2 eV, it missed the refractive index measured below the gap by 3% on average, while Abbe numbers were about a quarter too high, and absorption near the edge was often only half the measured."}, "notes": ["The onsets share the error of HSE06's gap. In our tests on eight compounds of Cr, Fe, Co or Ni without moments, HSE06's gap was always wider than the measured one, by 0.5 to 2.3 eV, about as much as it lay above plain r²SCAN's.", "The remaining notes are on the crystal's structure and ground state.", "The gap in r²SCAN is typically 20 to 30% too narrow, by our tests."], "caution": "Some of these results are doubtful; see the notes after them.", "values": {"refractive_index_at_long_wavelengths": 2.37, "electronic_permittivity": 5.63, "refractive_index_at_589_nm": 2.93, "abbe_number": null, "onset_of_direct_absorption_at_1_per_μm_eV": 2.36, "onset_above_band_gap_eV": 0.0, "onset_of_direct_absorption_at_10_per_μm_eV": 2.42, "direct_absorption_at_589_nm_per_μm": 0, "efficiency_of_an_ideal_solar_cell_0.5_μm_thick_by_direct_absorption_percent": 15.3}, "structure": {"cell": {"a": 8.854}, "sites": [["Cs", "8c", 0.25, 0.25, 0.25], ["Ni", "4a", 0, 0, 0], ["Cd", "4b", 0.5, 0.5, 0.5], ["H", "24e", 0.1709, 0, 0]], "relaxed_in": "r²SCAN", "starting_structure": "a calculated one from the Alexandria database"}, "ground_state": {"method": "r²SCAN", "program": "dft", "energy_above_hull_meV_per_atom": 78, "magnetic_order": "none"}, "notes_on_the_results": {"notes": ["Every transition is moved up by 0.36 eV, which makes the least direct gap 2.36 eV, as in HSE06. That is also its band gap.", "The transition across r²SCAN's least direct gap, at L, is allowed: its Kane energy 2|p|²/m is 6.25 eV, as a mean over polarisations. That is summed over the 2 transitions within about 0.03 eV of the lowest.", "Up to 9 eV, the mean ε₂, smoothed by 0.1 eV, has peaks of 11 at 2.9 eV, 5.1 at 4.4 eV, 2.8 at 6.0 eV and 2.0 at 6.6 eV.", "The index rises by 0.9049 from 656 to 486 nm, for an Abbe number of 2.1, which doesn't count, since the crystal absorbs at or near those wavelengths.", "Sunlight (AM1.5G) offers 8.1 mA/cm² above the band gap of 2.36 eV, of which a film 500 nm thick on a mirror, with no reflection at its front, absorbs 8.1. With only the radiative loss of a perfect absorber with that gap, a film's efficiency would be 15.3%.", "Spin–orbit coupling, which is left out, narrows the band gap by 0.06 eV, and may move the onsets by as much."]}, "run_times": {"this_property": ["HSE06 single point with band energies (10 atoms, 4×4×4 k-mesh, bands at 1 k-point): 3 s on 16 vCPUs (AMD EPYC).", "r²SCAN single point with independent-particle optics (10 atoms, 5×5×5 k-mesh, 72 bands, k·p interpolation between the k-points): 31 s on 4 vCPUs (Intel Xeon).", "r²SCAN single point with independent-particle optics (10 atoms, 5×5×5 k-mesh, 1 k-point for the optics, 21 empty bands): 11 s on 4 vCPUs (Intel Xeon).", "Together these used 3.6 vCPU-minutes."]}}